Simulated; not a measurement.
{"formula": "Cs3KCu2F9", "space_group": "P-3m1", "property": "effective masses", "method": {"name": "r²SCAN without spin–orbit coupling or phonons, as the bare bands' conductivity masses, averaged over each edge's carriers at 300 K", "program": "The DFT code and BoltzTraP2 26.3.1"}, "notes": ["A carrier's mass is the harmonic mean over directions.", "The distance to the next band is the least at one k-point, among the states within 0.1 eV of the edge.", "The masses are averaged over magnetic domains.", "The moments are held in their order, which a real crystal may have lost at 300 K. Another order, even of nearly the same energy, can halve or double a heavy mass.", "Values are capped at 50 mₑ. A heavier mass is only rough, and the interpolation's noise can make it far too light.", "The remaining notes are on the crystal's structure and ground state.", "r²SCAN can choose the wrong magnetic order, or give one to a crystal that really has none."], "caution": "Some of these results are doubtful; see the notes after them.", "values": {"electron_mass_mₑ": "over 50", "electron_masses_by_direction_mₑ": {"in the ab plane": 34, "along c": "over 50"}, "electron_density_of_states_mass_mₑ": 14, "effective_density_of_conduction_states_at_300_K_per_cm3": 1.4e+21, "distance_to_the_next_conduction_band_of_its_spin_eV": 0.15, "hole_mass_mₑ": 48, "hole_masses_by_direction_mₑ": {"in the ab plane": 39, "along c": "over 50"}, "hole_density_of_states_mass_mₑ": 17, "effective_density_of_valence_states_at_300_K_per_cm3": 1.8e+21, "distance_to_the_next_valence_band_of_its_spin_eV": 0.97}, "structure": {"cell": {"a": 6.131, "c": 7.662}, "sites": [["Cs", "1a", 0, 0, 0], ["Cs", "2d", "1/3", "2/3", 0.3402], ["K", "1b", 0, 0, 0.5], ["Cu", "2d", "1/3", "2/3", 0.8552], ["F", "3e", 0.5, 0, 0], ["F", "6i", 0.1873, 0.8127, 0.7088]], "relaxed_in": "r²SCAN", "starting_structure": "a calculated one from the Alexandria database"}, "ground_state": {"method": "r²SCAN", "program": "dft", "energy_above_hull_meV_per_atom": 43, "magnetic_order": "antiferromagnetic"}, "notes_on_the_results": {"notes": ["Electrons: 33.8 mₑ in the ab plane and 1500 along c, with a harmonic mean of 50. Their density-of-states mass, with all bands and valleys, is 14.4 mₑ. At the edge's own wavevector, the next band of its spin lies 0.36 eV higher. Among the states within 0.1 eV of the edge, that vertical distance falls to about 0.15 eV.", "Holes: 39.0 mₑ in the ab plane and 89 along c, with a harmonic mean of 48.0. Their density-of-states mass, with all bands and valleys, is 17.3 mₑ. At the edge's own wavevector, the next band of its spin lies 1.08 eV lower. Among the states within 0.1 eV of the edge, that vertical distance falls to about 0.97 eV.", "The gap of these bands, 0.53 eV, is well under HSE06's, 0.89, but HSE06 can overstate the gaps of such compounds, so either may be the nearer.", "The real crystal may be a metal, without these band edges.", "The magnetic cell is twice as large as the crystal's primitive cell. That folds the bands, so the next band can be the same one, brought from another wavevector.", "The remaining notes are on the crystal's structure and ground state.", "In its magnetic order, a distortion strains the crystal by up to 2.1% and shifts atoms by up to 0.06 Å, which is averaged out in the structure that is given.", "Without a U, the gap in r²SCAN of a compound with moments on an open d shell can be several times too narrow."], "on_the_method": {"known_error": "We have no test on magnets or on bands as narrow as its electrons' and holes', whose masses depend strongly on the functional, and whose real carriers often hop as small polarons."}}, "run_times": {"this_property": ["r²SCAN single point with band energies, 5 runs (30 atoms, 72 k-points, spin-polarised): from 18 s (bands at 1 k-point) to 2.9 min (bands at 320 k-points) on 16 vCPUs, summing to 5.7 min.", "BoltzTraP2, band interpolation and Boltzmann transport (30 atoms, 8 bands, 36 irreducible k-points): 2 s on 4 vCPUs (AMD EPYC).", "Together these used 91 vCPU-minutes."]}}